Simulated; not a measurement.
{"formula": "SrRhCu2", "space_group": "R-3m", "property": "relaxed structure and formation energy", "method": {"name": "r²SCAN", "program": "dft", "known_error": "On alloys and other crystals with few anions or none in our tests, it missed measured formation enthalpies by 0.05 eV per atom and volumes by 1.5% on average. Its competing phases and elements may have used any of our builds. Put on one zero, their energies agreed within 0.13 meV per atom in nine of ten, but about one magnetic run in fifty ended in another state."}, "notes": ["A learned potential took the relaxation's first steps, and DFT finished it. No distortion of lower symmetry was looked for, except any that an order of spins or orbitals brings, so the crystal may be unstable against one.", "The hull is built from a list of measured and predicted phases of these elements, in the same method. Most of those were relaxed by a learned potential and then loosely by DFT, which in a few left the potential's cell as it was.", "In our tests the cohesive energies of 22 transition metals missed by 0.4 eV per atom on average, and a compound carries its elements' errors in proportion.", "The states at the Fermi level are averaged over about 0.1 eV.", "The formation energy is relative to fcc Sr (ferromagnetic in r²SCAN, unlike the real metal; the moments lower that metal by about 8 meV per Sr atom), fcc Rh and fcc Cu.", "Our list of phases has no other structure of this formula, so none was compared."], "values": {"formation_energy_eV_per_atom": -0.137, "energy_above_hull_meV_per_atom": 40, "cohesive_energy_eV_per_atom": 3.89, "band_gap_eV": 0.0, "states_at_fermi_level_per_eV_per_atom": 0.5, "unenhanced_sommerfeld_coefficient_mJ_per_K2_per_mol_of_atoms": 1.18, "density_g_per_cm3": 6.59, "volume_Å3_per_atom": 20.01, "magnetic_order": "none", "dimensions_of_bonding": 3, "is_polar": false, "nearest_neighbours_Å": {"Rh–Cu": 2.48, "Sr–Cu": 2.92}, "neighbours": {"Sr": "8 Cu (2 at 2.92 and 6 at 3.30 Å, the nearest two 180° apart) and 6 Rh at 3.55 Å", "Rh": "6 Cu at 2.48 Å and 6 Sr at 3.55 Å [distorted icosahedron]", "Cu": "3 Rh at 2.48 Å, 3 Cu at 2.55 Å and 4 Sr (1 at 2.92 and 3 at 3.30 Å)"}, "lowest_mixture_of_other_formulas": [{"formula": "SrRhCu4", "space_group": "Cmmm", "share_of_atoms": 0.682, "formation_energy_eV_per_atom": -0.145, "structure_is_from": "our own calculations"}, {"formula": "Sr2RhCu", "space_group": "R3m", "share_of_atoms": 0.182, "formation_energy_eV_per_atom": -0.218, "structure_is_from": "OQMD"}, {"formula": "SrRh2", "space_group": "Fd-3m", "share_of_atoms": 0.136, "formation_energy_eV_per_atom": -0.278, "structure_is_from": "the Materials Project"}], "energy_above_that_mixture_meV_per_atom": 40}, "structure": {"cell": {"a": 4.245, "c": 15.38}, "sites": [["Sr", "3a", 0, 0, 0], ["Rh", "3b", 0, 0, 0.5], ["Cu", "6c", 0, 0, 0.19]], "relaxed_in": "r²SCAN", "before_relaxation": {"source": "a calculated one from the Alexandria database", "space_group": "R-3m", "cell": {"a": 4.298, "c": 15.428}, "sites": [["Sr", "3a", 0, 0, 0], ["Rh", "3b", 0, 0, 0.5], ["Cu", "6c", 0, 0, 0.1917]]}}, "notes_on_the_results": {"notes": ["The relaxed crystal is itself among the listed phases, one from Alexandria.", "No lower state came from starting with parallel or opposed spins."]}, "run_times": {"relaxation_and_ground_state": ["The learned potential PET-MAD, first guess at the structure, which DFT may not use (4 atoms): 11 s on 4 vCPUs (Intel Xeon).", "r²SCAN single point, 7 runs: from 5 s (4 atoms, 500 k-points, light settings) to 20 s (8 atoms, 392 k-points, spin-polarised, light settings) on 4 vCPUs (AMD EPYC), summing to 64 s.", "r²SCAN single point, 2 runs (8 atoms, spin-polarised, light settings): 12 s (250 k-points) and 13 s (392 k-points) on 16 vCPUs (AMD EPYC).", "r²SCAN relaxation (4 atoms, 675 k-points, 4 steps): 9 s on 4 vCPUs (AMD EPYC).", "r²SCAN relaxation (4 atoms, 3,125 k-points, 4 steps): 9 s on 16 vCPUs (AMD EPYC).", "r²SCAN single point with band energies (4 atoms, 675 k-points, bands at 264 k-points): 17 s on 4 vCPUs (AMD EPYC).", "Together these used 16 vCPU-minutes."]}}